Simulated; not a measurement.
{"material": "amorphous Ta₂O₅ on InAs", "family": "amorphous insulators on silicon, germanium and other cubic channels", "design": {"channel": "InAs", "host": "Ta", "guest": null, "share": 0.2, "nitrogen": 0}, "what": "one periodic stack of amorphous Ta₂O₅ and InAs(001), with two interfaces", "formula": "In48Ta42As40O117", "method": "A stack is periodic, with two abrupt interfaces on InAs(001), and has no native oxide, interlayer, hydrogen or fixed charge. Both of the channel's faces end in In. The insulator has just enough extra anions to take the electrons of the faces' cut bonds. The insulator was melted and quenched between the faces by the learned potential PET-MAD, with every mass set to 25 u, under restraints that keep the channel whole, its back bonds free of anions, the anions apart and the film unpolarised. Then r²SCAN relaxed it for up to about eight steps at one k-point, with the channel's inner planes held, and lined up the two sides by the potentials at their atoms. The insulator's edges are medians over 6 cells of the glass alone, which PET-MAD quenched and r²SCAN relaxed. They are from PBE0 with 1/ε∞ of exact exchange, in one snapshot of PET-MAD's zero-point and 300 K vibrations. The channel's edges are HSE06's at r²SCAN's lattice, with the valence edge raised as spin–orbit coupling raises r²SCAN's. The code is our DFT code, but for the channel's lattice and spin–orbit shift and the glass's ε∞, which are VASP's.", "check_against_measurements": {"summary": "This method failed its check, against internal photoemission from one group on 12 channels and photoemission from seven groups on silicon. Between channels, a change in the insulator's conduction edge over the channel's valence edge was 0.68 eV off (root mean square), where 0.5 was allowed and predicting no change gives 0.70. A change of insulator was 0.69 eV off for electrons, against 0.64, and 0.87 for holes, against 0.92. Without silica, both were about twice as far off as predicting no change. Against internal photoemission, the conduction edges of insulators other than silica lay 0.5 eV too low on silicon, on average, and 0.5 eV too high on germanium. Barriers for holes were 0.7 eV too high on average, and Al₂O₃'s and HfO₂'s on silicon 0.9 to 2.3 eV too high. Nine of the alloy channels weren't compared, SiGe among them. The channel's gap, which the barrier for electrons subtracts, is unchecked, as are the density, the permittivity and the bonds.", "properties": {}}, "caveats": ["The potential feels no long-range field, and it sets where the ions near the interface end up, and so the interface's dipole. Melting eight pairs again in r²SCAN moved their mean barriers by up to 0.7 eV, and the standard errors leave that out.", "A stack has a gap if r²SCAN gives it over 0.3 eV at its one k-point. The others are averaged in, and the mean is unsound if they are the majority.", "By our own rule, a cell is partly crystallised if its cations' strongest Bragg peak is over half a perfect crystal's. Glassy ones have 0.15 to 0.4 of it, and some lie between.", "The hybrid's gaps of these glasses can miss those of real films by about 2 eV either way. Silica's is 9.9 eV against a measured 8.9 (Afanas'ev and Stesmans, 2000)."], "this_stack": {"electron_barrier_ev": 2.456, "hole_barrier_ev": 2.987, "r2scan_gap_at_one_k_point_ev": 1.248}, "mean_of_all_stacks": {"electron_barrier_ev": 2.494, "hole_barrier_ev": 2.949, "percent_with_a_gap": 100.0}, "partly_crystallised": false, "strongest_bragg_peak_of_the_cations": 0.226, "mean_atom_of_the_channel_faces": {"bonds_to_insulator_anions": 2.688, "bonds_to_insulator_cations": 0.188, "bonds_along_the_face": 0.0, "share_with_under_four_bonds": 0.0}, "largest_force_left_ev_angstrom": 0.037, "quench_ps": 13.8, "structure_from_learned_potential": {"lattice_angstrom": [[12.219, 0.0, 0.0], [0.0, 12.219, 0.0], [0.0, 0.0, 33.763]], "sites_fractional": [["In", 0.9975, 0.0355, 0.4632], ["In", 0.2471, 0.2742, 0.4578], ["In", 0.9994, 0.5014, 0.4345], ["In", 0.2231, 0.7276, 0.4605], ["In", 0.4945, 0.9795, 0.4472], ["In", 0.784, 0.2497, 0.4557], ["In", 0.4939, 0.4739, 0.437], ["In", 0.7388, 0.7364, 0.4526], ["As", 0.1377, 0.3725, 0.3999], ["As", 0.3662, 0.1271, 0.4139], ["As", 0.1178, 0.8799, 0.416], ["As", 0.3659, 0.6259, 0.4081], ["As", 0.6407, 0.3544, 0.4044], ["As", 0.8765, 0.1181, 0.4044], ["As", 0.6201, 0.8585, 0.4029], ["As", 0.8672, 0.634, 0.401], ["In", 0.999, 0.2472, 0.3607], ["In", 0.2447, 0.9969, 0.3655], ["In", 0.0064, 0.7597, 0.3626], ["In", 0.2551, 0.5049, 0.3586], ["In", 0.4953, 0.2423, 0.3627], ["In", 0.7448, 0.9936, 0.3616], ["In", 0.4917, 0.7423, 0.3597], ["In", 0.7472, 0.4967, 0.3599], ["As", 0.125, 0.125, 0.3167], ["As", 0.375, 0.375, 0.3167], ["As", 0.125, 0.625, 0.3167], ["As", 0.375, 0.875, 0.3167], ["As", 0.625, 0.125, 0.3167], ["As", 0.875, 0.375, 0.3167], ["As", 0.625, 0.625, 0.3167], ["As", 0.875, 0.875, 0.3167], ["In", 0.0, 0.0, 0.2714], ["In", 0.25, 0.25, 0.2714], ["In", 0.0, 0.5, 0.2714], ["In", 0.25, 0.75, 0.2714], ["In", 0.5, 0.0, 0.2714], ["In", 0.75, 0.25, 0.2714], ["In", 0.5, 0.5, 0.2714], ["In", 0.75, 0.75, 0.2714], ["As", 0.125, 0.375, 0.2262], ["As", 0.375, 0.125, 0.2262], ["As", 0.125, 0.875, 0.2262], ["As", 0.375, 0.625, 0.2262], ["As", 0.625, 0.375, 0.2262], ["As", 0.875, 0.125, 0.2262], ["As", 0.625, 0.875, 0.2262], ["As", 0.875, 0.625, 0.2262], ["In", 0.0, 0.25, 0.181], ["In", 0.25, 0.0, 0.181], ["In", 0.0, 0.75, 0.181], ["In", 0.25, 0.5, 0.181], ["In", 0.5, 0.25, 0.181], ["In", 0.75, 0.0, 0.181], ["In", 0.5, 0.75, 0.181], ["In", 0.75, 0.5, 0.181], ["As", 0.125, 0.125, 0.1357], ["As", 0.375, 0.375, 0.1357], ["As", 0.125, 0.625, 0.1357], ["As", 0.375, 0.875, 0.1357], ["As", 0.625, 0.125, 0.1357], ["As", 0.875, 0.375, 0.1357], ["As", 0.625, 0.625, 0.1357], ["As", 0.875, 0.875, 0.1357], ["In", 0.9996, 0.0028, 0.0927], ["In", 0.2468, 0.2558, 0.0891], ["In", 0.0058, 0.4882, 0.0902], ["In", 0.2529, 0.751, 0.0915], ["In", 0.4933, 0.0059, 0.0923], ["In", 0.743, 0.2647, 0.0885], ["In", 0.4964, 0.5036, 0.0883], ["In", 0.7419, 0.7545, 0.0916], ["As", 0.1226, 0.3727, 0.0387], ["As", 0.3648, 0.1198, 0.0464], ["As", 0.1261, 0.8784, 0.0492], ["As", 0.373, 0.6372, 0.0421], ["As", 0.6287, 0.3971, 0.0391], ["As", 0.893, 0.1442, 0.0488], ["As", 0.6173, 0.8826, 0.0488], ["As", 0.8679, 0.618, 0.0513], ["In", 0.0319, 0.2047, 0.9909], ["In", 0.2428, 0.988, 0.9969], ["In", 0.9898, 0.7526, 0.0113], ["In", 0.2173, 0.5383, 0.9995], ["In", 0.5125, 0.2363, 0.0095], ["In", 0.7667, 0.0079, 0.0141], ["In", 0.4956, 0.771, 0.9964], ["In", 0.745, 0.5675, 0.9904], ["O", 0.3916, 0.856, 0.4766], ["O", 0.7068, 0.8146, 0.8987], ["O", 0.6887, 0.6339, 0.721], ["O", 0.1038, 0.3647, 0.7856], ["O", 0.5463, 0.3723, 0.7844], ["Ta", 0.9916, 0.8337, 0.7541], ["O", 0.024, 0.943, 0.8584], ["O", 0.1265, 0.9176, 0.9527], ["O", 0.5714, 0.4782, 0.4934], ["O", 0.7576, 0.5609, 0.656], ["O", 0.1687, 0.6028, 0.564], ["O", 0.7244, 0.6917, 0.5654], ["O", 0.3426, 0.608, 0.8789], ["O", 0.4409, 0.7093, 0.6772], ["O", 0.244, 0.3203, 0.9111], ["O", 0.4414, 0.0726, 0.5802], ["Ta", 0.3836, 0.5665, 0.6736], ["O", 0.527, 0.9756, 0.9121], ["O", 0.9255, 0.6234, 0.6886], ["O", 0.5146, 0.2837, 0.5515], ["O", 0.5064, 0.8837, 0.5474], ["O", 0.7943, 0.8733, 0.48], ["O", 0.9129, 0.2554, 0.7482], ["O", 0.3206, 0.0314, 0.9148], ["Ta", 0.3225, 0.5953, 0.5667], ["O", 0.678, 0.5042, 0.9399], ["O", 0.6483, 0.1303, 0.9925], ["O", 0.6629, 0.166, 0.8975], ["O", 0.3974, 0.3663, 0.4778], ["O", 0.7383, 0.41, 0.742], ["O", 0.525, 0.7837, 0.7428], ["O", 0.502, 0.159, 0.8364], ["O", 0.9325, 0.7092, 0.531], ["O", 0.6354, 0.9755, 0.8333], ["O", 0.7089, 0.2507, 0.594], ["Ta", 0.7861, 0.7196, 0.6857], ["Ta", 0.447, 0.7648, 0.5156], ["O", 0.8479, 0.088, 0.4959], ["O", 0.9961, 0.7578, 0.8016], ["O", 0.323, 0.479, 0.7738], ["O", 0.9124, 0.8635, 0.9135], ["O", 0.658, 0.3445, 0.6797], ["Ta", 0.0777, 0.3821, 0.8987], ["Ta", 0.662, 0.5875, 0.5305], ["Ta", 0.9234, 0.0126, 0.8238], ["O", 0.2945, 0.8227, 0.8797], ["O", 0.1689, 0.3579, 0.5041], ["Ta", 0.4022, 0.8789, 0.9161], ["Ta", 0.0223, 0.9801, 0.9226], ["O", 0.3274, 0.4432, 0.5511], ["O", 0.5564, 0.1583, 0.6388], ["O", 0.5185, 0.5262, 0.7315], ["O", 0.8611, 0.8019, 0.7242], ["O", 0.1522, 0.5204, 0.919], ["O", 0.0149, 0.3079, 0.8564], ["O", 0.8061, 0.8993, 0.5585], ["O", 0.9358, 0.6222, 0.6006], ["O", 0.6788, 0.7253, 0.9771], ["O", 0.0754, 0.7569, 0.7144], ["Ta", 0.9802, 0.2898, 0.8005], ["Ta", 0.1926, 0.499, 0.7988], ["O", 0.8686, 0.8683, 0.9937], ["O", 0.0739, 0.7254, 0.8902], ["Ta", 0.5817, 0.1543, 0.6929], ["O", 0.6714, 0.5465, 0.7952], ["O", 0.3162, 0.8209, 0.7942], ["O", 0.679, 0.4108, 0.8583], ["O", 0.104, 0.1012, 0.8976], ["O", 0.3399, 0.279, 0.7799], ["Ta", 0.6616, 0.1255, 0.8428], ["Ta", 0.5075, 0.8473, 0.6922], ["O", 0.3676, 0.8947, 0.9728], ["Ta", 0.0244, 0.3106, 0.5045], ["O", 0.8803, 0.6597, 0.8765], ["O", 0.4838, 0.8181, 0.8569], ["O", 0.6193, 0.0213, 0.4844], ["O", 0.9419, 0.2608, 0.5474], ["O", 0.7583, 0.5994, 0.4892], ["O", 0.8175, 0.0953, 0.8491], ["O", 0.6615, 0.0638, 0.5589], ["O", 0.3334, 0.5651, 0.621], ["O", 0.4732, 0.756, 0.9356], ["O", 0.219, 0.6444, 0.8163], ["O", 0.2487, 0.9386, 0.577], ["O", 0.5431, 0.0113, 0.7032], ["O", 0.2005, 0.443, 0.8517], ["Ta", 0.0458, 0.6097, 0.5281], ["Ta", 0.5776, 0.6548, 0.7707], ["Ta", 0.4313, 0.3801, 0.748], ["O", 0.3367, 0.651, 0.5062], ["O", 0.4864, 0.2433, 0.7218], ["Ta", 0.1165, 0.8873, 0.5518], ["O", 0.27, 0.175, 0.8548], ["O", 0.8269, 0.7803, 0.6358], ["O", 0.9302, 0.3567, 0.462], ["O", 0.713, 0.4644, 0.5577], ["O", 0.1928, 0.1432, 0.9706], ["Ta", 0.6362, 0.8205, 0.8499], ["O", 0.3479, 0.8963, 0.7114], ["O", 0.3689, 0.7527, 0.5705], ["O", 0.0389, 0.2998, 0.941], ["O", 0.067, 0.5068, 0.658], ["O", 0.5786, 0.7107, 0.4966], ["Ta", 0.7793, 0.8174, 0.949], ["O", 0.0065, 0.1369, 0.8081], ["Ta", 0.6428, 0.4952, 0.6887], ["O", 0.6657, 0.7559, 0.801], ["O", 0.6142, 0.6438, 0.8695], ["Ta", 0.2771, 0.9203, 0.7577], ["O", 0.4934, 0.5637, 0.5529], ["O", 0.1248, 0.9272, 0.755], ["O", 0.0935, 0.606, 0.4739], ["O", 0.241, 0.6126, 0.6927], ["O", 0.6525, 0.8118, 0.6786], ["Ta", 0.3444, 0.7188, 0.8402], ["O", 0.4792, 0.1788, 0.9501], ["O", 0.3371, 0.4973, 0.9574], ["O", 0.9884, 0.4714, 0.5255], ["Ta", 0.462, 0.4114, 0.5268], ["Ta", 0.3137, 0.4726, 0.9051], ["O", 0.6934, 0.2272, 0.8038], ["O", 0.0852, 0.6393, 0.976], ["Ta", 0.5986, 0.0892, 0.94], ["Ta", 0.0109, 0.6206, 0.9237], ["Ta", 0.5753, 0.1638, 0.5825], ["O", 0.4526, 0.898, 0.637], ["O", 0.9584, 0.4824, 0.9061], ["Ta", 0.919, 0.5138, 0.6395], ["O", 0.0945, 0.5503, 0.7539], ["O", 0.8869, 0.3775, 0.6764], ["O", 0.7105, 0.9611, 0.9551], ["O", 0.9531, 0.0749, 0.9558], ["O", 0.8888, 0.4075, 0.6007], ["Ta", 0.4041, 0.9243, 0.5871], ["O", 0.8567, 0.3821, 0.8081], ["O", 0.9174, 0.9645, 0.7705], ["Ta", 0.8072, 0.3, 0.7116], ["O", 0.0112, 0.8421, 0.5868], ["O", 0.5319, 0.5193, 0.6534], ["O", 0.0592, 0.9874, 0.5184], ["Ta", 0.7993, 0.3324, 0.5619], ["O", 0.7447, 0.2923, 0.5115], ["Ta", 0.7468, 0.9858, 0.5132], ["Ta", 0.8586, 0.768, 0.5805], ["Ta", 0.0888, 0.6051, 0.7031], ["O", 0.8327, 0.8728, 0.8373], ["O", 0.148, 0.7734, 0.5177], ["Ta", 0.2357, 0.1541, 0.9149], ["Ta", 0.3649, 0.1662, 0.8142], ["Ta", 0.7006, 0.3977, 0.8016], ["O", 0.3676, 0.4231, 0.6975], ["O", 0.8839, 0.6762, 0.9541], ["O", 0.3354, 0.0487, 0.7801], ["O", 0.0786, 0.1847, 0.4755], ["O", 0.466, 0.4412, 0.8937], ["O", 0.7325, 0.1585, 0.7041], ["Ta", 0.6077, 0.5097, 0.8916], ["O", 0.4576, 0.65, 0.8053], ["Ta", 0.946, 0.7801, 0.8582]]}, "structure_after_r2scan": {"lattice_angstrom": [[12.219, 0.0, 0.0], [0.0, 12.219, 0.0], [0.0, 0.0, 33.763]], "sites_fractional": [["In", 0.0042, 0.0279, 0.4631], ["In", 0.2476, 0.2803, 0.4573], ["In", 0.9992, 0.503, 0.44], ["In", 0.2119, 0.7143, 0.4637], ["In", 0.5017, 0.9872, 0.4458], ["In", 0.7814, 0.2489, 0.4544], ["In", 0.4945, 0.476, 0.4373], ["In", 0.7376, 0.7347, 0.453], ["As", 0.1355, 0.3787, 0.4008], ["As", 0.3657, 0.1293, 0.414], ["As", 0.1193, 0.873, 0.4169], ["As", 0.3645, 0.6271, 0.4099], ["As", 0.6395, 0.3557, 0.4043], ["As", 0.8801, 0.1162, 0.4049], ["As", 0.6232, 0.8596, 0.4028], ["As", 0.8697, 0.6324, 0.4028], ["In", 0.9999, 0.2485, 0.3614], ["In", 0.2448, 0.9953, 0.3663], ["In", 0.0055, 0.7586, 0.3629], ["In", 0.2568, 0.5066, 0.359], ["In", 0.4946, 0.2422, 0.3626], ["In", 0.7475, 0.9958, 0.3616], ["In", 0.4914, 0.7429, 0.3606], ["In", 0.7487, 0.498, 0.3605], ["As", 0.125, 0.125, 0.3167], ["As", 0.375, 0.375, 0.3167], ["As", 0.125, 0.625, 0.3167], ["As", 0.375, 0.875, 0.3167], ["As", 0.625, 0.125, 0.3167], ["As", 0.875, 0.375, 0.3167], ["As", 0.625, 0.625, 0.3167], ["As", 0.875, 0.875, 0.3167], ["In", 0.0, 0.0, 0.2714], ["In", 0.25, 0.25, 0.2714], ["In", 0.0, 0.5, 0.2714], ["In", 0.25, 0.75, 0.2714], ["In", 0.5, 0.0, 0.2714], ["In", 0.75, 0.25, 0.2714], ["In", 0.5, 0.5, 0.2714], ["In", 0.75, 0.75, 0.2714], ["As", 0.125, 0.375, 0.2262], ["As", 0.375, 0.125, 0.2262], ["As", 0.125, 0.875, 0.2262], ["As", 0.375, 0.625, 0.2262], ["As", 0.625, 0.375, 0.2262], ["As", 0.875, 0.125, 0.2262], ["As", 0.625, 0.875, 0.2262], ["As", 0.875, 0.625, 0.2262], ["In", 0.0, 0.25, 0.181], ["In", 0.25, 0.0, 0.181], ["In", 0.0, 0.75, 0.181], ["In", 0.25, 0.5, 0.181], ["In", 0.5, 0.25, 0.181], ["In", 0.75, 0.0, 0.181], ["In", 0.5, 0.75, 0.181], ["In", 0.75, 0.5, 0.181], ["As", 0.125, 0.125, 0.1357], ["As", 0.375, 0.375, 0.1357], ["As", 0.125, 0.625, 0.1357], ["As", 0.375, 0.875, 0.1357], ["As", 0.625, 0.125, 0.1357], ["As", 0.875, 0.375, 0.1357], ["As", 0.625, 0.625, 0.1357], ["As", 0.875, 0.875, 0.1357], ["In", 0.0011, 0.9998, 0.0929], ["In", 0.248, 0.2557, 0.0894], ["In", 0.0063, 0.4878, 0.0902], ["In", 0.2547, 0.7495, 0.0911], ["In", 0.4948, 0.0041, 0.0919], ["In", 0.7403, 0.2656, 0.0889], ["In", 0.4999, 0.4995, 0.0877], ["In", 0.744, 0.7523, 0.0909], ["As", 0.1225, 0.3707, 0.0395], ["As", 0.3653, 0.1187, 0.0463], ["As", 0.1283, 0.8779, 0.0484], ["As", 0.378, 0.6364, 0.0418], ["As", 0.633, 0.3963, 0.0375], ["As", 0.8899, 0.1405, 0.0508], ["As", 0.6182, 0.8801, 0.0479], ["As", 0.8691, 0.6157, 0.0496], ["In", 0.034, 0.1914, 0.9958], ["In", 0.2479, 0.9868, 0.9963], ["In", 0.9917, 0.7528, 0.0103], ["In", 0.2175, 0.5391, 0.0024], ["In", 0.513, 0.2351, 0.0097], ["In", 0.7658, 0.0071, 0.0137], ["In", 0.4991, 0.7707, 0.9948], ["In", 0.7584, 0.5741, 0.9852], ["O", 0.4012, 0.8628, 0.4742], ["O", 0.7141, 0.8129, 0.8964], ["O", 0.7062, 0.6356, 0.7213], ["O", 0.1111, 0.3663, 0.791], ["O", 0.5546, 0.373, 0.7837], ["Ta", 0.0053, 0.8391, 0.7516], ["O", 0.0363, 0.9452, 0.8583], ["O", 0.134, 0.9135, 0.9523], ["O", 0.5747, 0.4759, 0.4933], ["O", 0.7727, 0.5636, 0.6554], ["O", 0.1714, 0.6032, 0.5625], ["O", 0.7304, 0.6932, 0.5646], ["O", 0.3441, 0.6115, 0.8784], ["O", 0.4487, 0.7109, 0.6778], ["O", 0.2175, 0.3245, 0.9142], ["O", 0.4503, 0.0747, 0.5823], ["Ta", 0.3945, 0.568, 0.6702], ["O", 0.5264, 0.9732, 0.9125], ["O", 0.9412, 0.6252, 0.6866], ["O", 0.5168, 0.2838, 0.5526], ["O", 0.5107, 0.8904, 0.5454], ["O", 0.7859, 0.871, 0.4826], ["O", 0.9238, 0.2623, 0.7518], ["O", 0.3171, 0.0266, 0.9163], ["Ta", 0.325, 0.598, 0.5635], ["O", 0.671, 0.5052, 0.9402], ["O", 0.6448, 0.1281, 0.992], ["O", 0.6623, 0.1644, 0.8962], ["O", 0.3979, 0.3663, 0.4774], ["O", 0.7515, 0.4115, 0.7451], ["O", 0.5411, 0.7842, 0.7419], ["O", 0.5107, 0.1525, 0.8311], ["O", 0.9325, 0.7093, 0.5287], ["O", 0.6427, 0.9709, 0.8346], ["O", 0.7174, 0.2531, 0.5926], ["Ta", 0.7996, 0.7213, 0.6837], ["Ta", 0.4501, 0.7719, 0.5135], ["O", 0.8563, 0.0853, 0.4954], ["O", 0.0102, 0.7645, 0.7996], ["O", 0.3369, 0.4854, 0.7661], ["O", 0.9166, 0.8657, 0.9124], ["O", 0.6706, 0.3498, 0.6819], ["Ta", 0.0547, 0.3749, 0.9086], ["Ta", 0.6649, 0.5857, 0.5313], ["Ta", 0.9347, 0.014, 0.8236], ["O", 0.2925, 0.8232, 0.8777], ["O", 0.1627, 0.3577, 0.5051], ["Ta", 0.3999, 0.8773, 0.915], ["Ta", 0.0298, 0.9768, 0.9224], ["O", 0.3288, 0.4457, 0.5494], ["O", 0.5715, 0.1605, 0.6394], ["O", 0.536, 0.5269, 0.7319], ["O", 0.8772, 0.8083, 0.7206], ["O", 0.1367, 0.52, 0.905], ["O", 0.0106, 0.3133, 0.8618], ["O", 0.8104, 0.9062, 0.5595], ["O", 0.9557, 0.6062, 0.5941], ["O", 0.6804, 0.7294, 0.9745], ["O", 0.0925, 0.7519, 0.7162], ["Ta", 0.9862, 0.2935, 0.8044], ["Ta", 0.2123, 0.4941, 0.7958], ["O", 0.8691, 0.8689, 0.9937], ["O", 0.0806, 0.7376, 0.8913], ["Ta", 0.5973, 0.1522, 0.6933], ["O", 0.6776, 0.5479, 0.7971], ["O", 0.3101, 0.8192, 0.7926], ["O", 0.6731, 0.4107, 0.8596], ["O", 0.1069, 0.1064, 0.8987], ["O", 0.3483, 0.2837, 0.778], ["Ta", 0.6687, 0.1225, 0.8422], ["Ta", 0.52, 0.8481, 0.6912], ["O", 0.3728, 0.893, 0.9729], ["Ta", 0.0247, 0.2972, 0.5037], ["O", 0.9007, 0.6544, 0.8738], ["O", 0.4801, 0.8209, 0.8569], ["O", 0.6278, 0.0402, 0.4816], ["O", 0.9484, 0.2493, 0.5486], ["O", 0.7584, 0.5965, 0.4891], ["O", 0.8251, 0.0952, 0.8478], ["O", 0.6655, 0.0642, 0.5586], ["O", 0.3435, 0.5688, 0.6185], ["O", 0.4679, 0.7524, 0.9344], ["O", 0.2227, 0.6379, 0.8153], ["O", 0.2578, 0.9438, 0.5802], ["O", 0.5645, 0.0075, 0.7029], ["O", 0.2563, 0.4346, 0.8445], ["Ta", 0.0276, 0.5915, 0.538], ["Ta", 0.5861, 0.6539, 0.7702], ["Ta", 0.4446, 0.3787, 0.7455], ["O", 0.3439, 0.6505, 0.5056], ["O", 0.499, 0.2374, 0.7221], ["Ta", 0.1274, 0.8951, 0.5526], ["O", 0.2918, 0.1892, 0.8599], ["O", 0.8427, 0.7723, 0.6332], ["O", 0.9322, 0.3511, 0.4621], ["O", 0.7253, 0.4663, 0.558], ["O", 0.1952, 0.145, 0.9717], ["Ta", 0.6334, 0.8159, 0.8501], ["O", 0.3685, 0.906, 0.713], ["O", 0.3771, 0.7549, 0.569], ["O", 0.0081, 0.2915, 0.9491], ["O", 0.0782, 0.5022, 0.6565], ["O", 0.5812, 0.7116, 0.4973], ["Ta", 0.7834, 0.8218, 0.9475], ["O", 0.0191, 0.1426, 0.8112], ["Ta", 0.6557, 0.501, 0.6886], ["O", 0.6732, 0.7551, 0.8021], ["O", 0.6067, 0.6443, 0.8703], ["Ta", 0.2845, 0.9254, 0.7568], ["O", 0.4998, 0.5575, 0.5533], ["O", 0.1342, 0.9361, 0.7484], ["O", 0.0877, 0.5977, 0.4831], ["O", 0.2537, 0.6068, 0.6915], ["O", 0.6649, 0.8085, 0.6769], ["Ta", 0.3455, 0.72, 0.8388], ["O", 0.476, 0.1778, 0.9493], ["O", 0.309, 0.5021, 0.9535], ["O", 0.9668, 0.4562, 0.5293], ["Ta", 0.4646, 0.4097, 0.5266], ["Ta", 0.307, 0.4718, 0.9002], ["O", 0.7023, 0.2296, 0.8048], ["O", 0.0876, 0.6364, 0.9737], ["Ta", 0.5965, 0.089, 0.9391], ["Ta", 0.0142, 0.6229, 0.9218], ["Ta", 0.5833, 0.1668, 0.5827], ["O", 0.4664, 0.8961, 0.6366], ["O", 0.9437, 0.4816, 0.9199], ["Ta", 0.9305, 0.5099, 0.6392], ["O", 0.1054, 0.539, 0.751], ["O", 0.8999, 0.3843, 0.6797], ["O", 0.713, 0.9644, 0.9535], ["O", 0.9611, 0.0648, 0.9578], ["O", 0.8971, 0.3981, 0.6041], ["Ta", 0.4127, 0.926, 0.5872], ["O", 0.8623, 0.3863, 0.8123], ["O", 0.9311, 0.9695, 0.7702], ["Ta", 0.8194, 0.3044, 0.7141], ["O", 0.019, 0.8356, 0.5845], ["O", 0.549, 0.5304, 0.6526], ["O", 0.0649, 0.995, 0.5205], ["Ta", 0.8112, 0.3324, 0.5606], ["O", 0.7521, 0.2902, 0.5115], ["Ta", 0.7481, 0.9926, 0.5123], ["Ta", 0.8643, 0.7749, 0.5766], ["Ta", 0.1012, 0.6013, 0.702], ["O", 0.8485, 0.8758, 0.836], ["O", 0.1722, 0.793, 0.5175], ["Ta", 0.2388, 0.1559, 0.916], ["Ta", 0.3701, 0.1735, 0.8146], ["Ta", 0.7071, 0.3987, 0.8036], ["O", 0.3928, 0.422, 0.6931], ["O", 0.8848, 0.6815, 0.9526], ["O", 0.3275, 0.051, 0.7852], ["O", 0.0855, 0.1788, 0.4739], ["O", 0.4603, 0.4378, 0.8964], ["O", 0.7468, 0.1626, 0.7061], ["Ta", 0.6001, 0.5095, 0.8925], ["O", 0.4631, 0.655, 0.8039], ["Ta", 0.9599, 0.7816, 0.856]]}, "definitions": "The barrier for holes is the channel's valence edge less the insulator's, and that for electrons is the insulator's conduction edge less the channel's. By our own rule, the glass's valence edge passes over one filled level for every 20 anions, which in oxides usually puts it 0.2 to 0.7 eV under the highest, and with nitrogen can put it further. Its conduction edge passes over up to as many empty levels that are spread over fewer than ten atoms.", "run_times": ["r²SCAN and HSE06 on the channel's crystal in our DFT code (8 atoms): 52 s on 16 vCPUs (AMD EPYC).", "melt, quench and vibrations of the glass with PET-MAD, 6 runs (98 atoms): 900 to 1,981 s each on 4 vCPUs (AMD EPYC, Intel Xeon).", "r²SCAN relaxation of the glass in our DFT code, 6 runs (98 atoms): 135 to 507 s each on 16 vCPUs (AMD EPYC, Intel Xeon).", "levels of the glass in our DFT code, once with HSE06 and twice with dielectric-dependent PBE0, 6 runs (98 atoms): 205 to 414 s each on 16 vCPUs (AMD EPYC).", "melt and quench of the insulator on the channel with PET-MAD, 10 runs (247 atoms): 694 to 2,693 s each on 16 vCPUs (AMD EPYC, Intel Xeon).", "r²SCAN relaxation of the stack in our DFT code, 10 runs (247 atoms): 261 to 708 s each on 16 vCPUs (AMD EPYC, Intel Xeon)."]}